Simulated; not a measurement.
{"series": "Wet etching by H₃PO₄, with 4 further water molecules: SiF₃ bound to N", "what_changes": "the group that leaves", "about": "These values are gathered from the members' own records, and the series may have further members that aren't given here. A pair of members is compared in the methods that have both. The methods disagree on it if two put it in opposite orders, each by more than any stated margin, and it's otherwise too close to tell if one is within that margin. Signs are counted likewise. A percentage is null where the mean size is within the margin. Agreement between methods doesn't show that they're right.", "quantities": [{"quantity": "the free-energy barrier at 25 °C, in kJ/mol, as the largest rise from the separate reactants, their complex or an intermediate", "methods_and_checks": ["Each cluster is a free molecule, whose name gives the bond that breaks after a dash, or as atoms 1 and 2 of its SMILES, and one step's rate isn't a film's etch rate. The functionals' values are def2-TZVPD single points by PySCF 2.15.1, in SMD water unless another continuum is named, on B3LYP-D4's structures, which a learned potential proposed, and with B3LYP-D4's vibrations. Any CCSD(T) is Psi4 1.11's DLPNO, with MP2's correction to the basis limit and ωB97M-V's solvation. The separate reactants are the cluster alone, and the etchant with its waters, each at 1 mol/L but for water, which is pure. Every method's barrier is along the path whose top is the lowest found by ωB97M-V, though it may start from a minimum beside that path, and every method's highest free energy is on that same path, which needn't be the lowest by the other methods. These calculations missed their check against measurements. ωB97M-V's barriers are 13 kJ/mol (17%) off on average for molecules in water, and order 49 of 53 clearly different pairs rightly, but its differences are about as far off as the measured ones are large. Against films' etch rates it's 27 kJ/mol (30%) off for Si, Ge and their compounds, and 44 (54%) too low for metals' oxides. It orders only 24 of 35 clear pairs of films rightly, and wrongly makes nitride faster than silica in dilute HF, and Ge slower than Si in H₂O₂."], "members": [{"member": "SiF₃–NHSiH₃", "note": "Associative. Its record lists a doubt.", "ωB97M-V": 47.7, "PBE0-D3(BJ)": 42.6, "r²SCAN-D4": 40.7, "LC-ωPBE-D3(BJ)": 50.1, "ωB97M-V in C-PCM": 52.8}, {"member": "SiF₃–N(SiH₃)₂", "note": "Associative.", "ωB97M-V": 35.3, "PBE0-D3(BJ)": 30.8, "r²SCAN-D4": 30.3, "LC-ωPBE-D3(BJ)": 30.0, "ωB97M-V in C-PCM": 42.7}], "agreement": {"margin": 4.0, "all methods": {"on_each_member's_sign": {"agree": 2, "disagree": 0}, "on_each_pair's_order": {"agree": 1, "disagree": 0}}, "PBE0-D3(BJ) against ωB97M-V": {"on_each_member's_sign": {"agree": 2, "disagree": 0}, "on_each_pair's_order": {"agree": 1, "disagree": 0}, "mean_difference": -4.8, "mean_absolute_difference_as_percent_of_the_mean_size": 11.6, "mean_absolute_difference_in_changes_between_members_as_percent_of_their_mean_size": 4.8}, "r²SCAN-D4 against ωB97M-V": {"on_each_member's_sign": {"agree": 2, "disagree": 0}, "on_each_pair's_order": {"agree": 1, "disagree": 0}, "mean_difference": -6.0, "mean_absolute_difference_as_percent_of_the_mean_size": 14.5, "mean_absolute_difference_in_changes_between_members_as_percent_of_their_mean_size": 16.1}, "LC-ωPBE-D3(BJ) against ωB97M-V": {"on_each_member's_sign": {"agree": 2, "disagree": 0}, "on_each_pair's_order": {"agree": 1, "disagree": 0}, "mean_difference": -1.45, "mean_absolute_difference_as_percent_of_the_mean_size": 9.3, "mean_absolute_difference_in_changes_between_members_as_percent_of_their_mean_size": 62.1}, "ωB97M-V in C-PCM against ωB97M-V": {"on_each_member's_sign": {"agree": 2, "disagree": 0}, "on_each_pair's_order": {"agree": 1, "disagree": 0}, "mean_difference": 6.25, "mean_absolute_difference_as_percent_of_the_mean_size": 15.1, "mean_absolute_difference_in_changes_between_members_as_percent_of_their_mean_size": 18.5}}}, {"quantity": "the path's highest free energy above the separate reactants at 25 °C, in kJ/mol", "methods_and_checks": ["Each cluster is a free molecule, whose name gives the bond that breaks after a dash, or as atoms 1 and 2 of its SMILES, and one step's rate isn't a film's etch rate. The functionals' values are def2-TZVPD single points by PySCF 2.15.1, in SMD water unless another continuum is named, on B3LYP-D4's structures, which a learned potential proposed, and with B3LYP-D4's vibrations. Any CCSD(T) is Psi4 1.11's DLPNO, with MP2's correction to the basis limit and ωB97M-V's solvation. The separate reactants are the cluster alone, and the etchant with its waters, each at 1 mol/L but for water, which is pure. Every method's barrier is along the path whose top is the lowest found by ωB97M-V, though it may start from a minimum beside that path, and every method's highest free energy is on that same path, which needn't be the lowest by the other methods. These calculations missed their check against measurements. ωB97M-V's barriers are 13 kJ/mol (17%) off on average for molecules in water, and order 49 of 53 clearly different pairs rightly, but its differences are about as far off as the measured ones are large. Against films' etch rates it's 27 kJ/mol (30%) off for Si, Ge and their compounds, and 44 (54%) too low for metals' oxides. It orders only 24 of 35 clear pairs of films rightly, and wrongly makes nitride faster than silica in dilute HF, and Ge slower than Si in H₂O₂."], "members": [{"member": "SiF₃–NHSiH₃", "ωB97M-V": 21.5, "PBE0-D3(BJ)": 23.1, "r²SCAN-D4": 17.8, "LC-ωPBE-D3(BJ)": 22.9, "ωB97M-V in C-PCM": 25.9}, {"member": "SiF₃–N(SiH₃)₂", "ωB97M-V": 35.3, "PBE0-D3(BJ)": 30.8, "r²SCAN-D4": 24.8, "LC-ωPBE-D3(BJ)": 26.6, "ωB97M-V in C-PCM": 42.7}], "agreement": {"margin": 4.0, "all methods": {"on_each_member's_sign": {"agree": 2, "disagree": 0}, "on_each_pair's_order": {"agree": 0, "disagree": 0, "too_close_to_tell": 1}}, "PBE0-D3(BJ) against ωB97M-V": {"on_each_member's_sign": {"agree": 2, "disagree": 0}, "on_each_pair's_order": {"agree": 1, "disagree": 0}, "mean_difference": -1.45, "mean_absolute_difference_as_percent_of_the_mean_size": 10.7, "mean_absolute_difference_in_changes_between_members_as_percent_of_their_mean_size": 44.2}, "r²SCAN-D4 against ωB97M-V": {"on_each_member's_sign": {"agree": 2, "disagree": 0}, "on_each_pair's_order": {"agree": 1, "disagree": 0}, "mean_difference": -7.1, "mean_absolute_difference_as_percent_of_the_mean_size": 25.0, "mean_absolute_difference_in_changes_between_members_as_percent_of_their_mean_size": 49.3}, "LC-ωPBE-D3(BJ) against ωB97M-V": {"on_each_member's_sign": {"agree": 2, "disagree": 0}, "on_each_pair's_order": {"agree": 0, "disagree": 0, "too_close_to_tell": 1}, "mean_difference": -3.65, "mean_absolute_difference_as_percent_of_the_mean_size": 17.8, "mean_absolute_difference_in_changes_between_members_as_percent_of_their_mean_size": 73.2}, "ωB97M-V in C-PCM against ωB97M-V": {"on_each_member's_sign": {"agree": 2, "disagree": 0}, "on_each_pair's_order": {"agree": 1, "disagree": 0}, "mean_difference": 5.9, "mean_absolute_difference_as_percent_of_the_mean_size": 20.8, "mean_absolute_difference_in_changes_between_members_as_percent_of_their_mean_size": 21.7}}}, {"quantity": "the free energy of the whole reaction with the neutral reagent, between separate molecules with no explicit water at 25 °C, in kJ/mol", "methods_and_checks": ["Each cluster is a free molecule, whose name gives the bond that breaks after a dash, or as atoms 1 and 2 of its SMILES, and one step's rate isn't a film's etch rate. The functionals' values are def2-TZVPD single points by PySCF 2.15.1, in SMD water unless another continuum is named, on B3LYP-D4's structures, which a learned potential proposed, and with B3LYP-D4's vibrations. Any CCSD(T) is Psi4 1.11's DLPNO, with MP2's correction to the basis limit and ωB97M-V's solvation. The separate reactants are the cluster alone, and the etchant with its waters, each at 1 mol/L but for water, which is pure.", "Against eight measured equilibria, ωB97M-V's net reactions are 28 kJ/mol (109%) too favourable for the four in which HF replaces a borate's OH, and 6 (47%) off on average for the rest."], "members": [{"member": "SiF₃–NHSiH₃", "ωB97M-V": -6.0, "PBE0-D3(BJ)": -4.5, "r²SCAN-D4": -9.4, "LC-ωPBE-D3(BJ)": -3.5, "CCSD(T)": -8.1, "ωB97M-V in C-PCM": -10.7}, {"member": "SiF₃–N(SiH₃)₂", "ωB97M-V": -13.8, "PBE0-D3(BJ)": -12.5, "r²SCAN-D4": -17.3, "LC-ωPBE-D3(BJ)": -10.6, "CCSD(T)": -16.5, "ωB97M-V in C-PCM": -17.0}], "agreement": {"margin": 4.0, "all methods": {"on_each_member's_sign": {"agree": 1, "disagree": 0, "too_close_to_tell": 1}, "on_each_pair's_order": {"agree": 1, "disagree": 0}}, "PBE0-D3(BJ) against ωB97M-V": {"on_each_member's_sign": {"agree": 2, "disagree": 0}, "on_each_pair's_order": {"agree": 1, "disagree": 0}, "mean_difference": 1.4, "mean_absolute_difference_as_percent_of_the_mean_size": 14.1, "mean_absolute_difference_in_changes_between_members_as_percent_of_their_mean_size": 2.6}, "r²SCAN-D4 against ωB97M-V": {"on_each_member's_sign": {"agree": 2, "disagree": 0}, "on_each_pair's_order": {"agree": 1, "disagree": 0}, "mean_difference": -3.45, "mean_absolute_difference_as_percent_of_the_mean_size": 34.8, "mean_absolute_difference_in_changes_between_members_as_percent_of_their_mean_size": 1.3}, "LC-ωPBE-D3(BJ) against ωB97M-V": {"on_each_member's_sign": {"agree": 1, "disagree": 0, "too_close_to_tell": 1}, "on_each_pair's_order": {"agree": 1, "disagree": 0}, "mean_difference": 2.85, "mean_absolute_difference_as_percent_of_the_mean_size": 28.8, "mean_absolute_difference_in_changes_between_members_as_percent_of_their_mean_size": 9.0}, "CCSD(T) against ωB97M-V": {"on_each_member's_sign": {"agree": 2, "disagree": 0}, "on_each_pair's_order": {"agree": 1, "disagree": 0}, "mean_difference": -2.4, "mean_absolute_difference_as_percent_of_the_mean_size": 24.2, "mean_absolute_difference_in_changes_between_members_as_percent_of_their_mean_size": 7.7}, "ωB97M-V in C-PCM against ωB97M-V": {"on_each_member's_sign": {"agree": 2, "disagree": 0}, "on_each_pair's_order": {"agree": 1, "disagree": 0}, "mean_difference": -3.95, "mean_absolute_difference_as_percent_of_the_mean_size": 39.9, "mean_absolute_difference_in_changes_between_members_as_percent_of_their_mean_size": 19.2}}}]}